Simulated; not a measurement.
{"film": "amorphous In₂O₃", "defect": "one added H", "series": "Added H atoms in amorphous In₂O₃, from site to site", "method": "Plane-wave PAW DFT in our DFT code, at the one k-point (¼, ¼, ¼) and at the film's own fixed lattice. r²SCAN found the structures, with the middle of a smooth cutoff at 330 eV in the searches and then at 540 eV. HSE06, DD-PBE0 and HISS are single points at those structures, at 510 eV. DD-PBE0 has 1/ε∞ = 0.243 of exact exchange, by the film's calculated ε∞, and HISS is a double range-separated hybrid. An even number of electrons was relaxed without spin, and then tested for a lower magnetic state in r²SCAN, but in the hybrids only at saddles with a narrow gap. \"HSE06, relaxed\" is no single point, but has each structure converged again in HSE06. At each charge DFT relaxed starting structures about the site, and for a full shell that stayed there a learned potential proposed more. The lowest form at the site was taken, which needn't be the lowest in the cell. Where hops were searched, it then settled, step by step, into any lower minimum that it reaches with its electrons kept, either over less than 0.2 eV or, if that minimum is no hop away, by a way no higher than its lowest hop. Values are for the settled form unless they say otherwise. H was searched throughout one sphere, of radius 3.5 Å about an O, so its forms lie at different places. At +1 it's a hydroxyl. At −1 it was searched as H⁻ on metal, and separately as a hydroxyl beside two electrons that metals trap within 4.2 Å of the H, and a level takes the lower of those in each method unless it says otherwise. That second search mostly began by drawing two metals together as the O between them made way. It had no learned potential, hops or settling, so how fast its form arises is unknown, and charge 0 wasn't started from it. A formation energy has the Fermi level at the conduction edge, counts O from ½O₂ and H from ½H₂ at rest, and has Kumagai and Oba's correction for a charge's images. A level (q/q′) is the Fermi level at which those charges tie. Levels are counted from the same method's conduction edge in the perfect cell, with its atoms at rest, so a negative one is in the gap and a positive one in the band. That edge is at Γ, from a 2×2×2 mesh. Electrons that spread over more than a quarter of the atoms are the band's, and give no value. Atoms' shares and charges, lengths and harmonic wavenumbers are r²SCAN's. A free energy adds the ideal gas and three modes for each atom that comes or goes, and no other change in the film's vibrations or edges. To see whether the glass itself had relaxed, each full shell's form was undone, with any missing O put back in the best of up to 25 holes. A form one hop away wasn't, and may include such a gain. It's the end of one of the lowest few hops, and others may end lower. In, Ga and Zn count as bonded to O within 2.65, 2.35 and 2.5 Å, and to H within 2.45, 2.2 and 2.25. A bond to O is broken or made if it passes that by 0.15 Å on both sides. Coordinates are in Å from the O, the vacant site, the H or the middle of two H.", "film's_making": "The film is modelled by 7 cubic, periodic and stoichiometric cells of 180 atoms, with no surface and no hydrogen of their own. A learned potential cooled each from a melt, at 30 K/ps from 1,900 to 700 K, at no pressure. Most compositions were cooled more slowly, but those like this one then tend to crystallise. 5 more of this film's cells were dropped for beginning to crystallise. r²SCAN relaxed the cells to zero pressure, though a cube keeps a shear stress of about 1 GPa, and aged them: it put a vacancy (neutral, and +2) or a proton at each O, or a hydride beside each metal atom, relaxed, undid that and relaxed again, and kept any form that was over 0.04 eV lower with no O–O or metal–metal bond. A wider search can still find lower ones. A sputtered or ALD film isn't made so, and its structure may differ.", "known_errors": "At 34 sites r²SCAN's search was repeated with twice the effort and another seed. Of their 60 forms, 49 kept their energy within 0.05 eV. Seven came out lower, by up to 0.4 eV (about 30% of r²SCAN's gap), and four higher, by up to 0.75. Forms in five compositions were relaxed again in cells eight times as large, in r²SCAN at the lower cutoff and with no new search. Some bare vacancies then gave their electrons to the band, and fell by 0.4 to 1.5 eV (30% of r²SCAN's gap or more), so the small cell can hold forms that a film wouldn't. They were all three neutral ones whose filled level lay within 0.3 eV of the conduction edge, three of 13 from there to 0.7, and seven of nine at +1 within 0.6, but none of 13 deeper forms. With electrons kept at the defect, 39 levels moved by 0.05 eV (root mean square; 4% of that gap), and 81 formation energies by 0.06, but 20 others, in which more than five atoms move over 0.5 Å, by 0.18 (15%). At the same structures, 16 r²SCAN levels differed in VASP by 0.04 eV, and 40 formation energies by 0.07 (root mean squares; 3 and 5% of the gap). From each method's conduction edge, 29 levels lay on average 0.57 eV higher in r²SCAN than in the RPA with G₀W₀'s edge, and 0.40 higher in HSE06 (19 and 14% of G₀W₀'s gap). DD-PBE0's and HISS's differed from the RPA's by 2 and 5% of it (root mean squares), though their gaps are 17% wider. Those tests were made before the hydroxyl was searched at −1. With about twice the starts its energy stayed within 0.05 eV at 17 of 24 sites, fell at six, by up to 0.3 eV (about 25% of r²SCAN's gap), and rose at one, by 0.4. A site then also starts from the whole cell's other minima, which lowered about one in eight, by a median of 0.3 eV and up to 1.2. Others may be missed by as much. In cells eight times as large, 20 forms with two electrons trapped beside one H were relaxed again too. Five of the nine whose filled level lay over r²SCAN's conduction edge or within 0.3 eV of it gave them to the band, but none of 11 deeper ones. With their electrons kept, their levels moved by 0.05 eV (root mean square; 3% of r²SCAN's gap). With the hydroxyl, 13 r²SCAN levels differed in VASP by 0.02 eV (2% of the gap), and 11 lay on average 0.57 eV over the RPA's, HSE06's 0.36 over, DD-PBE0's 0.04 under and HISS's 0.06 over (19, 12, 1 and 2% of G₀W₀'s gap). The correction for images puts its whole charge at the H, which by a model of two point charges lowers its level by about 0.02 eV.", "lab_check": "We found no measured thermodynamic level or formation energy of this defect in an amorphous film, so those and their trends with composition are unchecked. r²SCAN and HSE06 make H a shallow donor in crystalline ZnO, In₂O₃ and β-Ga₂O₃, as H or muonium is observed to be, while DD-PBE0 and HISS put its (+1/−1) level 0.3 eV under β-Ga₂O₃'s conduction edge. In dense amorphous InGaZnO₄ each method makes the lowest H⁺ stabler than the lowest H⁻ up to the conduction edge, in all eight cells, and in HSE06 no neutral atom was stable at any of 58 sites, as measured carriers and muons imply. A hydroxyl beside two trapped electrons, which was searched after that check, is stabler than the cell's lowest H⁺ at the edge in one of them in DD-PBE0 and HISS, and in none in r²SCAN or HSE06. With no bar set, H⁻'s filled level there (at the 50 or so sites where it stood out from the valence band) was on average 27% shallower in HSE06 than a measured state that grows with H but may be OH's, and 3 to 6% deeper in HISS and DD-PBE0. Five of hydrogen's harmonic wavenumbers in crystalline ZnO and In₂O₃ were 5.3% from measured ones in r²SCAN (root mean square, with the stretches' anharmonicity taken out), which just misses our bar of 5%. HSE06's gap of amorphous InGaZnO₄ is 21% under measured ones, and DD-PBE0's and HISS's are 8 to 9% over.", "cell": {"atoms": "In72 O108", "side_Å": 13.46, "film's_density_g/cm³": 6.77}, "site": "cell 3, site 100, an O that was chosen at random, apart from its cell's others", "cell's_gap_eV": {"r²SCAN": 0.95, "HSE06": 1.92, "DD-PBE0": 2.54, "HISS": 2.86, "HSE06, relaxed": 2.01}, "calculated_static_permittivity_in_the_correction": 15.9, "charges": [{"charge": "+1", "starting_structures": "57, of which 8 went to another place or bonding", "hydrogen_is": "a hydroxyl", "hydrogen": [{"nearest_O_Å": 0.983, "next_O_Å": 1.99, "between_those_O_Å": 2.97, "nearest_O's_metals": "In at 2.10 Å (4 O), In at 2.13 Å (5 O)", "Bader_charge_e": 0.64}], "from_the_chosen_site_Å": 2.84, "film's_change": {"furthest_move": "In by 0.90 Å", "move_over_0.5_Å": "1 In and 2 O", "bonds_broken": "2 In–O", "bonds_made": "2 In–O"}, "atoms_within_3.5_Å_xyz": "H 0.00 0.00 0.00; O 0.93 -0.32 -0.02; O -1.82 0.76 0.28; In 2.51 1.10 -0.06; O -1.65 -1.48 -1.75; O -0.22 0.49 2.78; In 1.69 -2.26 -0.32; O -1.54 -1.90 1.82; O -1.05 1.11 -2.71; In -2.25 -0.02 2.18; In -2.75 0.37 -1.63; In -1.74 -2.74 -0.07; In 1.18 -0.99 2.90; O 1.99 1.71 -2.14; O 1.88 2.53 1.32; In -0.39 -0.85 -3.33; In -1.98 2.80 0.49", "H's_wavenumbers_cm⁻¹": [3386, 1015, 627], "formation_energy_eV": {"r²SCAN": -1.56, "HSE06": -1.36, "DD-PBE0": -1.09, "HISS": -1.0, "HSE06, relaxed": -1.3}, "of_which_the_images'_correction_in_r²SCAN_eV": 0.1, "to_add_for_a_free_energy_eV": {"for its H, against 0.05 bar of H₂": {"100 °C": 0.43}}}, {"charge": "0", "searched_without": "any start from the hydroxyl beside trapped electrons, which with one electron may be a form too, and the lowest", "starting_structures": "2, of which 2 gave electrons to the conduction band", "no_form": "r²SCAN found none here, and the hybrids weren't tried."}, {"charge": "−1", "searched_as": "H⁻ on metal", "starting_structures": "45, of which 1 went to another place or bonding and 17 gave electrons to the conduction band", "hydrogen_is": "H on metal", "hydrogen": [{"nearest_O_Å": 2.372, "its_metals": "In at 1.82 Å (4 O), In at 2.03 Å (5 O)", "Bader_charge_e": -0.44}], "from_the_chosen_site_Å": 2.18, "film's_change": {"furthest_move": "O by 0.62 Å", "move_over_0.5_Å": "1 O", "bonds_broken": "1 In–O", "bonds_made": "1 In–O"}, "atoms_within_3.5_Å_xyz": "H 0.00 0.00 0.00; In -1.37 -1.10 -0.50; In 0.20 0.85 1.84; O 0.38 2.32 0.33; O 0.26 -1.79 -1.69; In 2.13 -1.19 -0.60; O 2.23 -0.03 1.30; O -1.88 0.42 1.87; O -1.18 -2.39 1.08; O 2.13 0.37 -1.94; O -3.00 0.35 -0.76; In 0.51 -0.33 -3.20; O 0.40 -0.88 3.24", "H's_wavenumbers_cm⁻¹": [1557, 939, 510], "highest_filled_Kohn–Sham_level_with_over_8%_on_H,_where_near_or_over_the_valence_edge_eV": {"r²SCAN": -0.6, "HSE06": -1.37, "DD-PBE0": -1.98, "HISS": -2.14, "HSE06, relaxed": -1.41}, "formation_energy_eV": {"r²SCAN": 1.88, "HSE06": 1.8, "DD-PBE0": 1.52, "HISS": 1.42, "HSE06, relaxed": 1.78}, "of_which_the_images'_correction_in_r²SCAN_eV": 0.09, "to_add_for_a_free_energy_eV": {"for its H, against 0.05 bar of H₂": {"100 °C": 0.3, "250 °C": 0.42}}}, {"charge": "−1", "searched_as": "a hydroxyl beside two trapped electrons", "starting_structures": "93, of which 72 gave electrons to the conduction band, 2 went to another place or bonding and 6 trapped their charge elsewhere in the film", "hydrogen_is": "a hydroxyl", "hydrogen": [{"nearest_O_Å": 0.982, "next_O_Å": 1.92, "between_those_O_Å": 2.7, "nearest_O's_metals": "In at 2.09 Å (5 O), In at 2.40 Å (4 O), In at 2.49 Å (6 O)", "Bader_charge_e": 0.62}], "trapped_electrons": {"of_the_highest_filled_level": "In with 3 O has 21% (and gains 0.66 e), In with 4 O has 10% (and gains 0.29 e)", "closest_of_those_metals": "In–In at 2.85 Å, against 3.36 in the perfect film"}, "from_the_chosen_site_Å": 3.29, "film's_change": {"furthest_move": "O by 1.46 Å", "move_over_0.5_Å": "1 O", "bonds_broken": "1 In–O", "bonds_made": "1 In–O"}, "atoms_within_3.5_Å_xyz": "H 0.00 0.00 0.00; O 0.65 0.15 -0.72; O -1.92 0.06 0.13; O -0.04 -0.26 2.24; In 2.64 0.41 -0.16; In -1.86 2.09 0.33; In 0.29 -1.37 -2.54; In -2.14 -0.80 2.01; O 2.09 1.84 1.25; In 0.40 1.93 -2.45; O -0.97 0.30 -3.02; O -1.52 -2.21 -1.78; In -2.65 -0.40 -1.81; O -0.32 3.16 -0.87; In 1.73 -2.87 -0.60", "H's_wavenumbers_cm⁻¹": [3437, 900, 768], "trapped_electrons'_Kohn–Sham_level_eV": {"r²SCAN": 0.14, "HSE06": -0.24, "DD-PBE0": -0.82, "HISS": -0.61, "HSE06, relaxed": -0.43}, "formation_energy_eV": {"r²SCAN": 1.1, "HSE06": 0.97, "DD-PBE0": 0.7, "HISS": 0.76, "HSE06, relaxed": 0.92}, "of_which_the_images'_correction_in_r²SCAN_eV": 0.05, "to_add_for_a_free_energy_eV": {"for its H, against 0.05 bar of H₂": {"100 °C": 0.43}}, "relaxed_at_+1,_in_r²SCAN_at_the_lower_cutoff": {"over_the_form_given_at_+1_eV": 0.0, "film's_furthest_atom_from_its_first_place_Å": 0.9}}], "level_(+1/−1)_from_the_conduction_edge_eV": {"r²SCAN": 1.33, "HSE06": 1.16, "DD-PBE0": 0.9, "HISS": 0.88, "HSE06, relaxed": 1.11}, "that_level_with_each_form_at_−1_eV": {"searched as H⁻ on metal": {"r²SCAN": 1.72, "HSE06": 1.58, "DD-PBE0": 1.31, "HISS": 1.21, "HSE06, relaxed": 1.54}, "searched as a hydroxyl beside two trapped electrons": {"r²SCAN": 1.33, "HSE06": 1.16, "DD-PBE0": 0.9, "HISS": 0.88, "HSE06, relaxed": 1.11}}, "stable_charge_at_the_conduction_edge,_before_any_hop": {"r²SCAN": "+1", "HSE06": "+1", "DD-PBE0": "+1", "HISS": "+1", "HSE06, relaxed": "+1"}, "those_methods_agree_on_it": true, "notes": ["At charge +1, the film doesn't go back once the defect is undone, but in r²SCAN stays 0.19 eV over where it began.", "In the second form at −1, in r²SCAN and HSE06, the highest filled level lies over the conduction edge or within 0.3 eV of it, so in a larger cell the band may take its electrons."], "note_on_the_runs": "A run of rough relaxations has up to four, with the time of all and the steps of the longest.", "run_times": ["rough r²SCAN relaxations of a search, in our DFT code, 32 runs (180 to 181 atoms): 66 to 829 s each on 8 vCPUs (AMD EPYC, Intel Xeon).", "relaxations with a learned potential, and not DFT, 2 runs (181 atoms): 8 s each on one shared H100.", "r²SCAN relaxation and single point, in our DFT code, 4 runs (180 to 181 atoms): 289 to 422 s each on 8 vCPUs (AMD EPYC, Intel Xeon).", "single points in HSE06, DD-PBE0, HISS, with the search for lower states, in our DFT code, 3 runs (180 to 181 atoms): 42 to 60 s each on one H200.", "HSE06 relaxation and single point, in our DFT code, 3 runs (180 to 181 atoms): 25 to 32 s each on one H200.", "r²SCAN force constants by finite differences, in our DFT code, 3 runs (181 atoms): 365 to 1,473 s each on 8 vCPUs (AMD EPYC, Intel Xeon).", "the molecule H₂ in each method, in our DFT code (2 atoms): 69 s on one H200.", "rough r²SCAN relaxations of a search, in our DFT code, 26 runs (180 to 181 atoms): 242 to 4,144 s each on 4 vCPUs (AMD EPYC, Intel Xeon).", "single points in HSE06, DD-PBE0, HISS, with the search for lower states, in our DFT code (181 atoms): 47 s on one H100.", "HSE06 relaxation and single point, in our DFT code (181 atoms): 37 s on one H100.", "r²SCAN relaxation and single point, in our DFT code (180 atoms): 14 s on one H200.", "single points in r²SCAN, HSE06, DD-PBE0, HISS, with the search for lower states, in our DFT code (180 atoms): 130 s on one H200.", "single points in HSE06, with the search for lower states, in our DFT code (180 atoms): 45 s on one H200."]}